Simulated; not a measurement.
{"formula": "MnSnSb2O8", "space_group": "Cmmm", "property": "band gap", "method": {"name": "HSE06, without phonons or spin–orbit coupling", "program": "dft", "known_error": "In our tests on eight chalcogenides of divalent manganese, HSE06 missed the measured gap by 0.3 eV on average, and was about 1 eV too narrow in the one oxide."}, "notes": ["Those differ slightly, which adds to the error of any difference between the runs, and can by itself fail a check.", "Whether the gap is direct is judged in the zone of the magnetic cell, which is twice as large as the crystal's primitive cell and folds its bands.", "HSE06 can hold up moments and open a false gap in a compound that is really a metal, as many with one d electron or a mixed valence are.", "HSE06 with spin–orbit coupling isn't set up here for magnets.", "Spin–orbit coupling, which is left out, may change this gap.", "The remaining notes are on the crystal's structure and ground state.", "r²SCAN+U can choose the wrong magnetic order, or give one to a crystal that really has none."], "caution": "The crystal's structure or ground state is in some doubt; see the notes after the results.", "structure": {"cell": {"a": 6.579, "b": 6.868, "c": 6.32}, "sites": [["Mn", "2a", 0, 0, 0], ["Sn", "2d", 0, 0, 0.5], ["Sb", "4l", 0, 0.5, 0.2468], ["O", "4i", 0, 0.3157, 0], ["O", "4j", 0, 0.3108, 0.5], ["O", "8o", 0.2038, 0, 0.2591]], "relaxed_in": "r²SCAN+U (U = 1.7 eV on Mn)", "starting_structure": "a calculated one from the Alexandria database"}, "values": {"band_gap_eV": 0.67, "gap_type": "indirect", "least_direct_gap_eV": 0.81, "band_gap_with_spin_orbit_eV": null, "sizes_of_the_largest_moments_within_atomic_spheres_μB": {"Mn": 4.2}}, "ground_state": {"method": "r²SCAN+U", "program": "dft", "energy_above_hull_meV_per_atom": 26, "band_gap_eV": 0.0, "band_gap_with_spin_orbit_eV": 0.0, "magnetic_order": "antiferromagnetic"}, "notes_on_the_results": {"notes": ["The structure was relaxed as a metal's, since r²SCAN+U leaves it no gap.", "The remaining notes are on the crystal's structure and ground state.", "The crystal comes out as a metal with its U, which suits insulators: a U favours moments, and an order of charges or orbitals that would open a gap can be missed."]}, "run_times": {"this_property": ["HSE06 single point with band energies, 2 runs (24 atoms, 54 k-points, spin-polarised): 1.7 min (bands at 5 k-points) and 1.7 min (bands at 4 k-points) on 16 vCPUs (AMD EPYC).", "PBEsol+U single point, 2 runs (24 atoms, 12 k-points, spin-polarised): 5 s each on 4 vCPUs (AMD EPYC).", "PBEsol+U search for the lowest filling of the orbitals (24 atoms, 12 k-points, spin-polarised, light settings): 9 s on 4 vCPUs (AMD EPYC).", "HSE06 single point with band energies (24 atoms, 54 k-points, bands at 4 k-points, spin-polarised): 10 min on 16 vCPUs (AMD EPYC).", "Together these used 3.6 vCPU-hours."]}}